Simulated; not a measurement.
{"formula": "Ba2SiO2S2", "space_group": "P2_1/m", "property": "band gap", "method": {"name": "HSE06, without phonons or spin–orbit coupling, but for the values that name the coupling", "program": "dft", "known_error": "In our tests on crystals other than halides to which it gave 4 to 6 eV, HSE06 missed 14 measured band gaps by 0.4 eV on average, nearly always too narrow, and 28 edges of absorption by as much, either way."}, "notes": ["Coordinates of k are in the reciprocal axes of the conventional cell."], "values": {"band_gap_eV": 4.33, "gap_type": "direct", "valence_top_at": "zone-boundary point k = (0.5, 0, 0)", "conduction_bottom_at": "zone-boundary point k = (0.5, 0, 0)", "least_direct_gap_eV": 4.33, "band_gap_with_spin_orbit_eV": 4.33}, "structure": {"cell": {"a": 6.563, "b": 6.146, "c": 8.085, "beta": 108.3}, "sites": [["Ba", "2e", 0.1901, 0.25, 0.0265], ["Ba", "2e", 0.2257, 0.25, 0.5549], ["Si", "2e", 0.7896, 0.25, 0.2068], ["O", "4f", 0.0596, 0.5337, 0.7473], ["S", "2e", 0.5921, 0.25, 0.3718], ["S", "2e", 0.6354, 0.25, 0.9317]], "relaxed_in": "r²SCAN", "starting_structure": "a calculated one from the Open Quantum Materials Database"}, "ground_state": {"method": "r²SCAN", "program": "dft", "energy_above_hull_meV_per_atom": 110, "band_gap_eV": 3.65, "magnetic_order": "none"}, "notes_on_the_results": {"notes": ["Spin–orbit coupling doesn't change the gap in r²SCAN on this structure, and so is taken not to change HSE06's."]}, "run_times": {"this_property": ["HSE06 single point with band energies (14 atoms, 3×3×3 k-mesh, bands at 4 k-points): 15 s on 16 vCPUs (AMD EPYC).", "r²SCAN+SOC single point with band energies (14 atoms, 36 k-points, with a search for the band edges over many further k-points): 17 s on 16 vCPUs (AMD EPYC).", "Together these used 8.5 vCPU-minutes.", "Of these, the runs added for a study of the band edges with spin–orbit coupling (methods run: r²SCAN+SOC) used 4.5 vCPU-minutes.", "A calculation may also rest on runs that weren't added for it."]}}